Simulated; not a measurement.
{"material": "amorphous SiO₂/largely crystalline HfO₂ with an oxide layer of 75% Pr and 25% Ba", "family": "dipole layers between amorphous silica and largely crystalline hafnia", "design": {"dopant": "Ba", "codopant": "Pr", "share": 75}, "added_cations_1e14_per_cm2": {"Ba": 1.81, "Pr": 5.44}, "method": "Learned potentials made this structure. NEP89 quenched the two films, and PET-MAD relaxed them, and then, with every mass set to 25 u, melted the middle of the stack at 5000 K, held it at 3200 K for 4.5 ps, cooled it to 1400 K in 9 ps and then to 100 K, and relaxed it. r²SCAN in our DFT code at 500 eV (PAW, Γ point, dipole correction) then relaxed it for up to 12 steps, towards 0.12 eV/Å. Atoms tagged 0 stayed where the potentials put them, and those tagged 2 moved as one body. The undoped stacks' and crystalline oxides' values were calculated beforehand in our DFT code, with the same PAW files. A threshold shift is the vacuum step of a blank, which is the same stack with a layer of HfO₂, less this stack's. The learned potential is poor for open 4f shells, so it melted La in place of Pr, and only the DFT relaxation tells the two apart. There Pr is trivalent, with its 4f electrons held in the core, so their levels are left out of the gap.", "check_against_measurements": "This method missed its check: for six elements, differences between mean shifts were 0.32 V off, where 0.25 was allowed and predicting no change gives 0.44. That supports a large change's direction, and not its size. The other quantities are unchecked. No measured shift was compared for Ba. No measured shift was compared for Pr.", "limits": "There is no silicon channel, gate metal or fixed charge, and the layer was put at the interface by hand. The potentials have no explicit long-range electrostatics. PET-MAD's energies favour large dipoles more than r²SCAN's do, so it probably exaggerates differences between layers. The slab's free faces can set its gap. The melt's height is fixed by an assumed volume for each oxide, which the added thickness mostly repeats.", "note": "This is one small glass. Its step scatters from glass to glass by 0.6 to 1.2 V, depending on the layer, so only the mean of many is a prediction. A state's shares are as our DFT code divides it among the atoms, and another division would give other shares.", "caution": "Some of these results are doubtful; see the notes after them.", "zero_of_the_shifts": "The blank only adds HfO₂ to HfO₂, which should shift nothing, yet its vacuum step lies 0.26 ± 0.05 V from that of the stack with no layer, for an unknown cause. So the zero of these shifts is unsure by about that much, and those from the blank were mostly more negative than the measured ones.", "threshold_shift_of_all_cells_V": {"mean": -0.905, "standard_error": 0.081, "cells": 128, "mean_from_the_stack_with_no_layer": -0.641}, "r2SCAN": {"vacuum_step_hafnia_less_silica_eV": 0.079, "slab_gap_eV": 3.981, "highest_filled_state_shares": {"O": 0.96, "Si": 0.02, "Hf": 0.01, "Ba": 0.0, "Pr": 0.02}, "lowest_empty_state_shares": {"O": 0.71, "Si": 0.23, "Hf": 0.0, "Ba": 0.05, "Pr": 0.01}, "threshold_shift_V": -1.739, "largest_force_left_eV_per_angstrom": 0.388, "dopants": {"Ba": {"effective_coordination_number": 6.15, "oxygen_bond_angstrom": 2.746, "share_of_its_oxygens_on_Si": 1.0, "share_of_its_oxygens_on_Hf": 0.07}, "Pr": {"effective_coordination_number": 5.43, "oxygen_bond_angstrom": 2.413, "share_of_its_oxygens_on_Si": 0.5, "share_of_its_oxygens_on_Hf": 0.54}}, "Si_O_Si_bridges": 41, "oxygens_on_one_Si": 14, "O_O_bonds": 0}, "structure_from_the_learned_potentials": {"cell_angstrom": [10.5, 10.5, 30.0], "elements": "O O O O O O Si O O O O Si O Si O O O O O O Si Si O O O Si O O Si Si O O Si O O O Si Si O O O Si O Si O Si O O O O O Si Si Si O O Si Si O Si O Si O Si O O O Si O O O Si O Hf Hf O O Hf O Hf Hf O O Hf O O Hf O O O O O Hf Hf Hf O O O O O O Hf O Hf O O O Hf O Hf O Hf Hf Hf O O Hf O O O O O O Hf O O O O O O O O Hf O O O Hf Hf O O Hf Hf O O Ba O Pr O Pr O Pr Pr O O O Pr Pr O O O O O Ba", "tags": "0111001010010010101010111001010000101100101101000110011100100100110111011222112211222222211111112221222212221112211111212111122211211221212221111111111111111111111", "positions_angstrom": [[5.513, 0.102, 5.769], [9.508, 1.035, 10.14], [5.719, 3.236, 13.774], [6.022, 6.885, 10.657], [1.048, 9.253, 6.532], [4.401, 6.578, 8.657], [4.314, 3.468, 9.909], [0.268, 1.223, 5.728], [7.077, 2.196, 11.78], [9.171, 1.807, 7.714], [7.974, 6.078, 5.6], [7.076, 3.416, 13.011], [6.774, 4.021, 6.578], [9.333, 6.546, 8.341], [5.531, 0.375, 12.781], [2.059, 8.61, 8.846], [10.296, 5.633, 15.112], [5.366, 3.629, 8.659], [9.601, 6.404, 9.951], [2.837, 3.448, 9.219], [5.038, 7.7, 9.635], [8.251, 4.642, 6.378], [4.53, 4.732, 10.879], [10.3, 6.238, 12.536], [5.182, 7.917, 14.786], [6.03, 10.327, 8.783], [4.247, 4.987, 6.615], [6.379, 0.236, 10.288], [10.263, 1.562, 8.866], [2.322, 8.77, 10.441], [8.074, 7.434, 7.786], [4.642, 2.486, 6.36], [9.298, 1.867, 6.094], [9.106, 3.44, 5.656], [1.37, 7.58, 11.023], [2.879, 0.58, 6.268], [5.765, 1.222, 11.488], [5.346, 6.307, 14.65], [4.71, 0.629, 8.242], [7.489, 8.835, 5.673], [1.826, 3.55, 16.558], [4.408, 0.924, 6.652], [6.86, 5.888, 15.022], [1.629, 0.912, 12.244], [7.22, 0.104, 7.729], [5.335, 9.03, 15.946], [5.75, 8.758, 8.546], [9.016, 5.047, 7.767], [2.831, 7.26, 6.712], [1.549, 2.315, 11.313], [2.0, 10.171, 11.154], [1.318, 0.357, 6.648], [1.547, 7.996, 7.438], [1.49, 3.434, 10.174], [9.331, 8.466, 17.107], [1.178, 4.93, 10.727], [7.268, 7.373, 6.353], [4.265, 6.544, 7.035], [2.739, 1.207, 13.343], [5.257, 3.793, 7.047], [1.049, 0.831, 8.185], [5.625, 5.639, 11.682], [5.643, 7.14, 6.393], [7.098, 10.354, 6.117], [4.628, 2.125, 10.748], [3.922, 8.436, 10.553], [0.276, 7.023, 7.721], [0.035, 6.872, 14.048], [6.982, 4.75, 11.932], [0.254, 3.123, 9.17], [8.124, 0.929, 5.456], [0.39, 6.307, 11.052], [3.688, 1.942, 18.417], [0.435, 1.924, 24.114], [0.436, 7.179, 24.112], [5.688, 3.078, 24.535], [7.777, 2.12, 18.565], [9.238, 3.58, 18.926], [9.189, 8.329, 24.537], [9.186, 9.764, 23.008], [0.407, 1.016, 20.382], [9.17, 2.196, 20.651], [2.18, 8.327, 24.538], [7.435, 7.181, 24.117], [7.435, 0.675, 22.527], [3.935, 0.675, 22.525], [2.186, 4.513, 23.015], [5.686, 8.328, 24.544], [9.186, 5.887, 24.485], [2.176, 4.671, 20.953], [5.834, 9.996, 20.877], [2.479, 7.074, 20.12], [5.813, 8.756, 19.224], [2.02, 8.777, 19.164], [7.455, 1.023, 20.378], [9.187, 5.031, 20.747], [7.439, 3.401, 22.72], [3.935, 5.926, 22.53], [0.438, 5.918, 22.532], [0.266, 0.583, 13.043], [0.437, 3.392, 22.723], [3.935, 7.177, 24.116], [5.682, 0.637, 24.482], [2.184, 9.762, 23.007], [6.233, 2.052, 16.409], [0.435, 8.642, 22.714], [2.188, 5.885, 24.486], [5.687, 4.518, 23.011], [9.108, 3.942, 16.933], [3.875, 0.89, 20.255], [7.728, 7.683, 19.55], [5.685, 9.766, 23.013], [9.189, 4.516, 23.014], [7.245, 5.934, 20.402], [5.683, 4.66, 20.869], [9.381, 0.908, 15.933], [2.095, 3.216, 18.499], [3.582, 4.749, 18.624], [2.183, 3.074, 24.543], [9.142, 10.096, 20.805], [3.936, 3.4, 22.726], [0.536, 4.842, 18.788], [1.835, 8.104, 17.308], [3.9, 5.656, 20.389], [5.647, 1.942, 20.209], [9.184, 0.634, 24.481], [3.936, 8.649, 22.728], [0.435, 0.668, 22.529], [0.282, 2.253, 18.66], [7.413, 10.152, 18.676], [7.434, 5.927, 22.533], [7.494, 4.95, 18.706], [9.232, 8.948, 19.021], [9.186, 3.076, 24.54], [5.684, 5.886, 24.485], [4.079, 10.01, 15.953], [7.436, 1.931, 24.11], [0.631, 5.93, 20.428], [7.435, 8.649, 22.726], [2.184, 0.632, 24.479], [3.934, 1.927, 24.111], [7.64, 0.771, 16.832], [2.078, 10.031, 20.881], [0.097, 7.706, 19.746], [8.568, 10.244, 12.528], [5.002, 6.118, 13.05], [0.513, 9.405, 15.759], [6.702, 9.931, 15.678], [8.391, 6.24, 16.506], [8.534, 3.302, 13.635], [10.23, 3.062, 15.217], [4.528, 1.425, 14.697], [4.29, 5.52, 15.574], [2.168, 2.033, 20.416], [3.919, 9.642, 19.101], [2.26, 5.972, 16.315], [5.638, 3.323, 18.177], [1.49, 7.421, 14.516], [5.656, 8.201, 17.331], [9.543, 8.133, 14.281], [5.38, 7.051, 20.135], [0.463, 10.143, 18.79], [8.187, 3.496, 9.907]]}, "structure_after_r2SCAN": {"cell_angstrom": [10.5, 10.5, 30.0], "elements": "O O O O O O Si O O O O Si O Si O O O O O O Si Si O O O Si O O Si Si O O Si O O O Si Si O O O Si O Si O Si O O O O O Si Si Si O O Si Si O Si O Si O Si O O O Si O O O Si O Hf Hf O O Hf O Hf Hf O O Hf O O Hf O O O O O Hf Hf Hf O O O O O O Hf O Hf O O O Hf O Hf O Hf Hf Hf O O Hf O O O O O O Hf O O O O O O O O Hf O O O Hf Hf O O Hf Hf O O Ba O Pr O Pr O Pr Pr O O O Pr Pr O O O O O Ba", "tags": "0111001010010010101010111001010000101100101101000110011100100100110111011222112211222222211111112221222212221112211111212111122211211221212221111111111111111111111", "positions_angstrom": [[5.513, 0.102, 5.769], [9.474, 1.077, 10.122], [5.51, 3.392, 13.552], [6.113, 6.91, 10.551], [1.048, 9.253, 6.532], [4.401, 6.578, 8.657], [4.305, 3.531, 9.895], [0.268, 1.223, 5.728], [6.995, 2.219, 11.782], [9.171, 1.807, 7.714], [7.974, 6.078, 5.6], [6.972, 3.49, 12.969], [6.774, 4.021, 6.578], [9.333, 6.546, 8.341], [5.249, 0.526, 12.771], [2.059, 8.61, 8.846], [10.49, 5.956, 14.977], [5.366, 3.629, 8.659], [9.622, 6.378, 9.926], [2.837, 3.448, 9.219], [5.05, 7.705, 9.613], [8.251, 4.642, 6.378], [4.514, 4.814, 10.833], [10.259, 6.237, 12.431], [5.958, 8.279, 14.258], [6.03, 10.327, 8.783], [4.247, 4.987, 6.615], [6.303, 0.249, 10.309], [10.263, 1.562, 8.866], [2.345, 8.741, 10.443], [8.074, 7.434, 7.786], [4.642, 2.486, 6.36], [9.298, 1.867, 6.094], [9.106, 3.44, 5.656], [1.427, 7.504, 10.961], [2.879, 0.58, 6.268], [5.67, 1.288, 11.476], [5.508, 6.688, 14.41], [4.71, 0.629, 8.242], [7.489, 8.835, 5.673], [2.025, 3.948, 16.091], [4.408, 0.924, 6.652], [6.817, 5.858, 14.85], [1.416, 0.779, 12.252], [7.22, 0.104, 7.729], [5.959, 9.375, 15.465], [5.75, 8.758, 8.546], [9.016, 5.047, 7.767], [2.831, 7.26, 6.712], [1.476, 2.22, 11.332], [2.048, 10.128, 11.195], [1.318, 0.357, 6.648], [1.547, 7.996, 7.438], [1.493, 3.365, 10.186], [9.494, 8.805, 16.722], [1.186, 4.857, 10.758], [7.268, 7.373, 6.353], [4.265, 6.544, 7.035], [2.23, 1.132, 13.609], [5.257, 3.793, 7.047], [1.049, 0.831, 8.185], [5.648, 5.706, 11.594], [5.643, 7.14, 6.393], [7.098, 10.354, 6.117], [4.562, 2.182, 10.715], [3.945, 8.424, 10.547], [0.276, 7.023, 7.721], [0.044, 7.096, 13.81], [6.973, 4.796, 11.857], [0.284, 3.112, 9.142], [8.124, 0.929, 5.456], [0.422, 6.263, 10.988], [3.814, 2.378, 17.873], [0.567, 2.487, 23.608], [0.568, 7.742, 23.606], [5.82, 3.64, 24.03], [7.899, 2.68, 18.142], [9.377, 4.124, 18.512], [9.321, 8.891, 24.031], [9.318, 10.327, 22.502], [0.54, 1.554, 19.905], [9.299, 2.747, 20.2], [2.312, 8.889, 24.032], [7.567, 7.743, 23.611], [7.567, 1.237, 22.022], [4.066, 1.237, 22.02], [2.317, 5.076, 22.51], [5.818, 8.891, 24.039], [9.318, 6.449, 23.98], [2.298, 5.215, 20.443], [5.98, 10.516, 20.356], [2.633, 7.555, 19.446], [5.982, 9.273, 18.694], [2.142, 9.331, 18.639], [7.596, 1.55, 19.907], [9.337, 5.58, 20.234], [7.571, 3.964, 22.215], [4.067, 6.489, 22.024], [0.57, 6.48, 22.027], [0.022, 0.22, 12.821], [0.569, 3.954, 22.217], [4.067, 7.74, 23.611], [5.814, 1.199, 23.976], [2.316, 10.324, 22.501], [6.222, 2.392, 16.047], [0.567, 9.204, 22.208], [2.32, 6.447, 23.981], [5.819, 5.08, 22.505], [9.158, 4.35, 16.545], [4.03, 1.368, 19.738], [7.885, 8.286, 19.24], [5.817, 10.328, 22.507], [9.321, 5.078, 22.509], [7.368, 6.502, 19.92], [5.818, 5.203, 20.372], [9.666, 1.379, 15.687], [2.283, 3.699, 18.053], [3.76, 5.192, 18.158], [2.315, 3.636, 24.038], [9.279, 10.667, 20.325], [4.068, 3.962, 22.22], [0.692, 5.452, 18.217], [1.94, 8.758, 16.771], [4.039, 6.185, 19.887], [5.759, 2.466, 19.717], [9.316, 1.197, 23.975], [4.068, 9.211, 22.222], [0.567, 1.23, 22.023], [0.433, 2.834, 18.247], [7.58, 10.701, 18.172], [7.566, 6.49, 22.027], [7.608, 5.521, 18.227], [9.384, 9.472, 18.548], [9.318, 3.639, 24.035], [5.816, 6.449, 23.979], [4.634, 10.228, 15.622], [7.568, 2.493, 23.604], [0.776, 6.488, 19.906], [7.566, 9.211, 22.22], [2.316, 1.194, 23.973], [4.066, 2.489, 23.606], [7.83, 1.371, 16.427], [2.246, 10.562, 20.369], [0.28, 8.309, 19.346], [8.106, 10.024, 12.62], [5.013, 6.343, 12.885], [0.471, 9.863, 15.153], [7.24, 10.372, 15.176], [8.436, 6.682, 16.147], [8.409, 3.375, 13.617], [10.396, 3.464, 14.934], [4.294, 1.731, 14.633], [4.289, 6.427, 15.39], [2.352, 2.549, 19.926], [4.093, 10.111, 18.568], [2.211, 6.517, 16.057], [5.792, 3.837, 17.742], [1.452, 7.826, 14.068], [6.312, 8.535, 16.833], [9.363, 8.168, 14.048], [5.508, 7.56, 19.544], [0.577, 10.709, 18.319], [8.23, 3.464, 9.956]]}, "notes_on_the_results": {"known_limit": "Where our DFT code holds a lanthanide's 4f shell in the core, it uses pslibrary's PAW files with an added f projector. That projector was set by agreement with VASP, so a repeat in VASP isn't wholly independent. "}, "run_times": ["melt and quench of 2 cells with the learned potential PET-MAD, 64 runs (163 atoms): 4,009 to 5,451 s each on 4 vCPUs (AMD EPYC).", "r²SCAN relaxation in our DFT code, 128 runs (163 atoms): 138 to 1,197 s each on 16 vCPUs (AMD EPYC, Intel Xeon).", "HSE06 single point in our DFT code, 4 runs (163 atoms): 580 to 788 s each on 16 vCPUs (AMD EPYC)."]}